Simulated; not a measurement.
{"formula": "Mn(OH)Br", "space_group": "P6_3mc", "property": "band gap", "method": {"name": "HSE06, without phonons or spin–orbit coupling", "program": "dft", "known_error": "We have no test on such magnets, and in our tests on 44 magnetic insulators of 3d metals HSE06 missed the measured gap by 0.7 eV on average."}, "notes": ["Excitations within a partly filled d shell can absorb light far below this gap.", "The remaining notes are on the crystal's structure and ground state.", "r²SCAN+U+rVV10 can choose the wrong magnetic order, or give one to a crystal that really has none."], "caution": "The crystal's structure or ground state is in some doubt; see the notes after the results.", "structure": {"cell": {"a": 3.596, "c": 10.462}, "sites": [["Mn", "2b", "1/3", "2/3", 0], ["O", "2a", 0, 0, 0.0676], ["H", "2a", 0, 0, 0.1604], ["Br", "2b", "1/3", "2/3", 0.326]], "relaxed_in": "r²SCAN+U+rVV10 (U = 1.7 eV on Mn)", "starting_structure": "a calculated one from the Alexandria database"}, "values": {"band_gap_eV": 3.65, "gap_type": "direct", "valence_top_at": "Γ", "conduction_bottom_at": "Γ", "least_direct_gap_eV": 3.65, "sizes_of_the_largest_moments_within_atomic_spheres_μB": {"Mn": 4.28}}, "ground_state": {"method": "r²SCAN+U+rVV10", "program": "dft", "energy_above_hull_meV_per_atom": 36, "band_gap_eV": 2.83, "magnetic_order": "antiferromagnetic"}, "notes_on_the_results": {"notes": ["The valence bands are as high at A, to within 0.01 eV.", "The remaining notes are on the crystal's structure and ground state.", "The crystal lies 36 meV per atom above another structure of this formula, one from our own calculations in space group C2/m.", "In rougher runs, whose k-points may differ, another magnetic order lies only 1.0 meV per Mn above the one that is given, and has a gap in r²SCAN+U+rVV10 that is about 0.3 eV wider."]}, "run_times": {"this_property": ["HSE06 single point (8 atoms, 72 k-points, spin-polarised): 14 s on 16 vCPUs (Intel Xeon)."]}}